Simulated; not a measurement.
{"formula": "Al2SbAs", "space_group": "P-4m2", "property": "point defect", "of": {"defect": "interstitial As"}, "method": {"name": "HSE06 supercell at one k-point, with the atoms relaxed from where r²SCAN+rVV10 left them after a search in PBEsol, and corrected for its size, with r²SCAN+rVV10's changes of energy in a larger supercell of 96 atoms", "program": "VASP 6.6.1, with our DFT code for the band gap and the permittivities, and pydefect 0.10.1 for the correction", "known_error": "This sort of defect wasn't checked systematically, but donors' levels deeper than 0.1 eV were 0.3 eV from measured ones on average, and anion vacancies' 0.5 eV; it binds localised holes less deeply than our study in r²SCAN, by up to 2 eV in the widest gaps; those tests had no larger supercell and no relaxation in the hybrid."}, "notes": ["Charges from +3 to −3 were calculated, in a supercell of 48 atoms whose images lie 11.1 Å apart. There, at one mean-value k-point, away from Γ, VASP relaxed 38 defect structures with PBEsol, and then, with r²SCAN+rVV10, the best at each charge that the defect held. A relaxation stops, often at its first step in the second functional, once it is predicted to gain under 4 meV more in the first or 8 meV in the second, and that gain is counted. One that runs out of steps may have up to 50 meV left. The size correction (after Kumagai and Oba) uses a static permittivity of 11.0 to 11.2 by axis.", "Each charge's spin was chosen in PBEsol, at a k-point that splits degenerate levels, so a higher one may be the true one. Only its likeliest places were calculated, so a lower one may have been missed. Only the nearest neighbours are listed, so longer bonds may be left out.", "The remaining notes are on the crystal's structure and ground state.", "Without spin–orbit coupling, a narrow gap in r²SCAN+rVV10 of a compound of Sb, Te, Hg or Tl can be too wide as well as too narrow.", "With spin–orbit coupling a gap in r²SCAN+rVV10 is usually too narrow, so it needn't be nearer the real one than the gap without."], "caution": "Some of these results are doubtful; see the notes after them.", "values": {"host_band_gap_eV": 1.38, "stable_charges": [3, 2, 1, 0, -1], "transition_levels": [{"charges": "+3/+2", "above_valence_band_eV": 0.04, "below_conduction_band_eV": 1.34}, {"charges": "+2/+1", "above_valence_band_eV": 0.25, "below_conduction_band_eV": 1.13}, {"charges": "+1/0", "above_valence_band_eV": 0.3, "below_conduction_band_eV": 1.08}, {"charges": "0/-1", "above_valence_band_eV": 0.84, "below_conduction_band_eV": 0.55}], "capture_of_a_carrier": {"charge_before": 0, "captures": "electron", "zero_phonon_line_eV": 0.55, "relaxation_energy_eV": 0.29, "mean_phonon_energy_meV": 23, "huang_rhys_factor": 12.8, "classical_barrier_to_nonradiative_capture_eV": 0.06, "emission_peak_if_radiative_eV": null, "emission_width_at_300_K_eV": null}}, "structure": {"cell": {"a": 4.177, "c": 5.92}, "sites": [["Al", "2g", 0, 0.5, 0.2692], ["Sb", "1a", 0, 0, 0], ["As", "1c", 0.5, 0.5, 0.5]], "relaxed_in": "r²SCAN+rVV10", "starting_structure": "an ordered model of a disordered alloy, made by putting other elements into a structure from the Materials Project or the Crystallography Open Database and relaxing it with the learned potential PET-OMat"}, "ground_state": {"method": "r²SCAN+rVV10", "program": "our DFT code", "energy_above_hull_meV_per_atom": 37, "magnetic_order": "none"}, "repeats": [{"of": "the study of a defect in HSE06", "report": ["Where the record gives no value, any figure that this repeat has for it isn't a value either.", "Our DFT code repeated one HSE06 run for each charge that counts (but not −3 and −2, far from stable in VASP), on the structure that was picked from VASP's runs, with its own PAW files. Counting from the valence-band top, it has (+3/+2) at 0.00 eV (0.04 eV); (+2/+1) at 0.21 eV (0.25 eV); (+1/0) at 0.31 eV (0.30 eV); (0/−1) at 0.80 eV (0.84 eV). The defect's emission peaks at 0.28 eV (0.26 eV). The band is 0.30 eV wide (0.30 eV) at 300 K, but that keeps the phonons' energy from VASP's forces. The light is that of the transition that was picked from VASP's levels, and its relaxation is 0.30 eV (0.29 eV). VASP's values are in brackets. The relaxations, the gap, the step from the supercell's k-point to the true valence-band top and the permittivity weren't repeated. Our DFT code's orbitals weren't examined, so VASP's runs decide which states count. The larger supercell wasn't repeated, so our DFT code's energies are the first one's, with the changes that VASP found in the larger.", "The repeat doesn't remove any doubt that the notes give."], "run_times": {"this_calculation": ["Our DFT code, HSE06 single point, 7 runs (1 k-point): from 39 s (48 atoms) to 1.8 min (49 atoms, spin-polarised, charged cell) on 16 vCPUs (AMD EPYC), summing to 6.9 min.", "pydefect, finite-size charge corrections, 5 runs: 2 to 3 s each on 4 vCPUs (AMD EPYC), summing to 11 s.", "Our DFT code, r²SCAN+rVV10 single point with band energies (4 atoms, 245 k-points, bands at 26 k-points): 8 s on 4 vCPUs (AMD EPYC).", "Together these used 1.9 vCPU-hours."]}}], "notes_on_the_results": {"notes": ["VASP then relaxed the perfect cell and eight of the defect's structures in HSE06, on the same lattice but without dispersion forces. The perfect cell's atoms moved by up to 0.01 Å, which gained 0.01 eV, and the defect's structures were given the same moves beforehand. The valence-band top is the perfect cell's highest level, moved by r²SCAN's step from its k-point to the true top. The gap of 1.38 eV is HSE06's by our DFT code on r²SCAN's structure, plus the 0.05 eV by which relaxing widened it at the cell's k-point. These values leave out spin–orbit coupling, which narrows the ground state's gap by 0.17 eV.", "With r²SCAN+rVV10, VASP also relaxed the states that are stable or nearly so in a larger supercell, of 96 atoms whose images lie 14.5 Å apart, and corrected them likewise. That changed their energies by +0.02 eV at +3, +0.16 eV at +2, +0.27 eV at +1, +0.01 eV at 0 and +0.07 eV at −1. HSE06 wasn't run in that cell, and its energies at those charges are given the same changes. A still larger cell might move a level by up to as much again, either way.", "As the Fermi level rises through the gap, the defect's charge goes from +3 to +2, then +1, then 0, then −1. (+3/+2) lies 0.04 eV above the valence-band top and 1.34 eV below the conduction-band bottom. (+2/+1) lies 0.25 eV above the valence-band top and 1.13 eV below the conduction-band bottom. (+1/0) lies 0.30 eV above the valence-band top and 1.08 eV below the conduction-band bottom. (0/−1) lies 0.84 eV above the valence-band top and 0.55 eV below the conduction-band bottom.", "Counting from the valence-band top, the study from r²SCAN+rVV10's energies, in HSE06's gap of 1.33 eV on r²SCAN's structure, has (+2/+1) at 0.20 eV; (+1/0) unsettled at 0.27 eV; (0/−1) at 0.74 eV. That study's energy at a charge of 0 isn't plain r²SCAN's, whose self-interaction tends to spread a carrier. The trapped hole's energy is taken from its orbital, as calculated in the same structure without that carrier.", "At a charge of −1, it has 3 Al at 2.37 to 2.71 Å and 1 As at 2.45 Å, and one As atom has moved 1.3 Å away from it. At a charge of 0, with one unpaired electron and 67% of the atoms' spin on two As, it has 1 As at 2.33 Å and 2 Al at 2.38 to 2.43 Å, and one As atom has moved 1.1 Å away from it. At a charge of +1, it has 4 Al at 2.66 to 2.72 Å and 4 Sb at 2.88 to 2.92 Å. At a charge of +2, with one unpaired electron and 51% of the atoms' spin on one As, it has 4 Al at 2.75 to 2.79 Å, 4 Sb at 2.90 to 2.93 Å and 2 As at 3.11 Å. At a charge of +3, it has 2 As at 2.77 to 3.01 Å, 4 Al at 2.82 to 2.86 Å and 4 Sb at 2.91 to 2.97 Å.", "The defect's own relaxation in HSE06 gained 0.02 eV at +3, 0.01 eV at +2, 0.01 eV at +1, 0.01 eV at 0, 0.01 eV at −1, 0.01 eV at −2 and 0.01 eV at −3. With self-interaction taken out, the study in r²SCAN traps a hole 0.74 eV from the valence-band top, at a charge of 0. Methods can differ by half an eV or more on such a carrier, even on one structure.", "At a charge of 0 the defect can capture an electron from the conduction-band bottom, which frees 0.55 eV. The atoms then move, by 5.1 amu^½ Å in mass-weighted distance, and give 0.29 eV to phonons, so the emission peaks at 0.26 eV. Of that relaxation, 0.03 eV is the correction for the cell's size, mostly for the ions' polarisation beyond it. The motion and its forces are only those within the cell. By the forces that set off that motion, the phonons' mean energy is 23 meV, and so the Huang–Rhys factor is 13. That makes the band 0.19 eV wide at half its height in the cold, and 0.30 eV at 300 K. The two states' parabolas cross 0.06 eV up, which is the classical barrier to capture without light. Any error in HSE06's gap passes into these energies. Stiff modes rule the phonons' mean energy, so the Huang–Rhys factor is a lower bound. By these energies so much of what the capture frees goes to phonons that it would hardly give light, so its peak and width are only for information. In our one test, HSE06 put the emission of C in GaN 0.6 eV too low.", "That near the valence-band top, and at so high a charge, (+3/+2) and (+2/+1) may not lie in the gap at all, given the error of the correction for the cell's size.", "The charges +2 and +1 are stable by 0.10 eV at most, which is within this method's error, so they may not all be stable."]}, "run_times": {"this_property": ["Our DFT code, r²SCAN single point, 2 runs (4 atoms): 5 s (96 k-points) and 9 s (392 k-points) on 4 vCPUs (AMD EPYC).", "Our DFT code, r²SCAN single point with band energies, 3 runs (4 atoms): from 5 s (96 k-points, bands at 78 k-points) to 5 s (245 k-points, bands at 4 k-points) on 4 vCPUs (AMD EPYC), summing to 15 s.", "Our DFT code, HSE06 single point with band energies (4 atoms, 245 k-points, bands at 4 k-points): 29 s on 16 vCPUs (AMD EPYC).", "Our DFT code, r²SCAN DFPT Γ-point phonons, permittivity and Born charges with their ground state (4 atoms, 216 k-points, 1,000-point k-mesh for the density and further k-points of its own for the field's response): 54 s on 4 vCPUs (AMD EPYC).", "pydefect, finite-size charge corrections, 58 runs: 1 to 3 s each on 4 vCPUs, summing to 1.9 min.", "Its runs, timed or not, include those on the perfect crystal, and the semilocal search for the defect's structures."]}}